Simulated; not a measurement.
{"formula": "Na2UF6", "space_group": "Immm", "property": "altermagnetism and spin splitting", "method": {"name": "r²SCAN+U (U = 1 eV on uranium)", "program": "dft", "known_error": "Its classing of a given order agreed with a second analysis for all 137 antiferromagnets in our tests, so it is as sure as the calculated order and structure."}, "notes": ["The values leave out spin–orbit coupling.", "The remaining notes are on the crystal's structure and ground state.", "A real form can lie above another if it is made at high pressure or temperature. DFT can also misrank two forms, as r²SCAN puts rutile above anatase, and hcp Co above bcc.", "The moments on uranium are the spins alone, without the orbital moment, which opposes the spin and is usually as large or larger. The real moments on uranium, and their order, may be quite different, or they may vanish.", "In our tests on UO₂, CeO₂ and CeF₃, the gap in r²SCAN+U was about 1 to 3 eV too narrow (against the measured gaps in Chen and Kaltsoyannis, J. Phys. Chem. C 126, 11426, 2022; Lukens et al., Chemical Science, 2023; and Itoh et al., Journal of Luminescence, 2009).", "With spin–orbit coupling a gap in r²SCAN+U is usually too narrow, so it needn't be nearer the real one than the gap without.", "r²SCAN+U can choose the wrong magnetic order, or give one to a crystal that really has none."], "structure": {"cell": {"a": 4.044, "b": 5.514, "c": 11.193}, "sites": [["Na", "4i", 0, 0, 0.3302], ["U", "2a", 0, 0, 0], ["F", "4h", 0, 0.2709, 0.5], ["F", "8l", 0, 0.2468, 0.1552]], "relaxed_in": "r²SCAN+U (U = 1 eV on uranium)", "starting_structure": "a calculated one from the Materials Project"}, "values": {"is_altermagnet": false, "largest_spin_moment_within_a_sphere_μB": 1.67}, "ground_state": {"method": "r²SCAN+U", "program": "dft", "energy_above_hull_meV_per_atom": 12, "magnetic_order": "antiferromagnetic"}, "notes_on_the_results": {"notes": ["In the calculated order, spins are opposed in all of the U–U pairs at 4.04 Å and in all at 5.51 Å. The real crystal's pattern can be another.", "It isn't an altermagnet, since a translation takes one spin's atoms to the other's, which makes the two spins' bands the same at every k-point. None of the orders that were searched is one.", "The remaining notes are on the crystal's structure and ground state.", "The crystal lies 12 meV per atom above another structure of this formula, a measured one (COD 1001038) in space group P3."]}}